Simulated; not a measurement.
{"formula": "W6Ni6C", "space_group": "Fd-3m", "property": "plasma frequency and Fermi velocity", "method": {"name": "r²SCAN", "program": "The DFT code and BoltzTraP2 26.3.1", "known_error": "In our tests on 28 metals, its plasma frequencies missed the measured ones by 13% in the median and were mostly too high, most of all in the magnets Fe and FeSn, at 1.7 and 2.6 times the measured."}, "notes": ["BoltzTraP2 interpolated the bands from 35 irreducible k-points. The sums over the Fermi surface are at 300 K, without spin–orbit coupling. The plasma frequency is Drude's, unscreened. All electrons are taken to have one mean free path λ, which isn't calculated. Correlations that make electrons heavier are left out."], "values": {"plasma_frequency_eV": 2.08, "rms_fermi_velocity_1e5_m_per_s": 1.58, "resistivity_times_mean_free_path_1e-16_ohm_m2": 19.7}, "structure": {"origin_choice": 2, "cell": {"a": 10.839}, "sites": [["W", "48f", 0.4246, 0.125, 0.125], ["Ni", "16c", 0, 0, 0], ["Ni", "32e", 0.2085, 0.2085, 0.2085], ["C", "8b", 0.375, 0.375, 0.375]], "relaxed_in": "r²SCAN", "starting_structure": "a calculated one from the Materials Project"}, "ground_state": {"method": "r²SCAN", "program": "dft", "energy_above_hull_meV_per_atom": 3, "magnetic_order": "none"}, "notes_on_the_results": {"notes": ["On their own k-mesh, these sums have 0.81 states per eV and atom at the Fermi level."]}, "run_times": {"this_property": ["r²SCAN single point with band energies (26 atoms, 5×5×5 k-mesh, bands at 16 k-points): 28 s on 4 vCPUs (AMD EPYC).", "r²SCAN single point with band energies, 2 runs (26 atoms, 5×5×5 k-mesh): 12 s (bands at 35 k-points) and 67 s (bands at 320 k-points) on 16 vCPUs (AMD EPYC).", "BoltzTraP2, band interpolation and Boltzmann transport, 2 runs (26 atoms, 16 bands): 6 s (16 irreducible k-points) and 6 s (35 irreducible k-points) on 4 vCPUs (AMD EPYC).", "Together these used 24 vCPU-minutes."]}}